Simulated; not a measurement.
{"formula": "VCoNi2", "space_group": "I-4m2", "property": "orbital make-up of the electronic states", "method": {"name": "r²SCAN, with Löwdin's projections of the states", "program": "our DFT code", "known_error": "In our tests on 61 crystals, our DFT code and VASP agreed within 0.05 eV on a centre and 1 point on a share nine times in ten, but another choice of orbitals often changes a share by 10 to 60% of itself, and typically moves a centre by 0.1 eV, or by 0.3 for an early metal's d and 0.7 for a metal's p."}, "notes": ["Our DFT code projects the states on free atoms' orbitals, made orthogonal by Löwdin's method, and our own script averages over energy, so counts and shares are approximate.", "A shell's centre is the mean energy of the middle 80% of its filled states, over all its element's atoms, and its marks are the means around their 10% and 90% points. Its count includes its share of the bonds, so a formally empty shell has one too.", "Energies are from the Fermi level, and states are counted down to −12 eV, or −17 for V 3d. A shell may have gaps between its marks, so its centre is a mean and needn't be a level. Weight in a distant band can pull a mark far out, and the centre too.", "Densities of states are of both spins, and are converged to about 5%, except beside narrow peaks and in dips. Those at the Fermi level are averaged over about 0.1 eV, so beside a steep edge they take in its tail.", "The rest of the states lies in shells that aren't named, such as most elements' outer s, or in no orbital, as between the atoms. Most metals' empty p shells aren't projected on, so their neighbours' counts and shares take in part of that weight.", "The remaining notes are on the crystal's structure and ground state.", "r²SCAN puts the magnetic metals Cr, Fe and Co too low in energy beside many of their compounds, so one that has been made can seem unstable, most of all where that element is among its competing phases.", "r²SCAN can give a metal moments that are too large, or that the real one lacks, and can choose the wrong order."], "structure": {"cell": {"a": 3.55, "c": 6.985}, "sites": [["V", "2a", 0, 0, 0], ["Co", "2c", 0, 0.5, 0.25], ["Ni", "2b", 0, 0, 0.5], ["Ni", "2d", 0, 0.5, 0.75]], "relaxed_in": "r²SCAN", "starting_structure": "a calculated one from the Alexandria database"}, "values": {"filled_shells": {"V 3d": {"electrons_per_atom": 4.0, "centre_eV": -2.49, "lower_mark_eV": -4.7, "upper_mark_eV": -0.5}, "Co 3d": {"electrons_per_atom": 7.8, "centre_eV": -2.51, "lower_mark_eV": -4.3, "upper_mark_eV": -0.7}, "Ni 3d": {"electrons_per_atom": 8.8, "centre_eV": -2.29, "lower_mark_eV": -4.1, "upper_mark_eV": -0.8}}, "states_at_the_fermi_level_per_eV_per_atom": 0.69, "mean_states_per_eV_per_atom_in_ranges_from_the_fermi_level": {"−1.5 to 0 eV": 1.47, "−0.3 to 0 eV": 0.96, "0 to 0.3 eV": 0.57, "0 to 1.5 eV": 1.1}, "shares_at_the_fermi_level_percent": {"Ni 3d": 45, "V 3d": 24, "Co 3d": 21, "the rest": 11}, "states_at_the_fermi_level_per_eV_per_atom_of_its_element": {"V 3d": 0.65, "Co 3d": 0.57, "Ni 3d": 0.62}}, "ground_state": {"method": "r²SCAN", "program": "our DFT code", "energy_above_hull_meV_per_atom": 38, "magnetic_order": "ferrimagnetic"}, "notes_on_the_results": {"notes": ["Within 1.5 eV of the Fermi level the density of states, per eV and atom and averaged over about 0.1 eV, is highest (2.28) at the lower end of that range. Within 1.5 eV of the Fermi level it is lowest (0.54) at +0.15 eV.", "The remaining notes are on the crystal's structure and ground state.", "Another structure of this formula, one built by analogy with a form of TaCoNi₂, in space group Amm2, lies 14 meV per atom below the crystal."]}, "run_times": {"this_property": ["Our DFT code, r²SCAN single point with density of states (4 atoms, 11×11×11 k-mesh, 21×21×21 k-mesh for the density of states, spin-polarised): 55 s on 16 vCPUs (Intel Xeon)."]}}